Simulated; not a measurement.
{"formula": "Li3HoSb2", "space_group": "P-3m1", "property": "point defect", "of": {"defect": "Mg on Ho's site"}, "method": {"name": "r²SCAN supercell at one k-point, searched from several starting structures in PBEsol, corrected for its size, and set against HSE06's band edges", "program": "VASP 6.6.1, with our DFT code for the band edges and the permittivity, and pydefect 0.10.1 for the correction", "known_error": "Twenty-four acceptors' levels were 0.26 eV from measured ones on average, and mostly too deep; formation energies were 0.5 eV off for Schottky and Frenkel pairs, nearly all in halides, and a like calculation of neutral oxygen vacancies was 0.8 eV off; those tests had no host whose gap r²SCAN closes."}, "notes": ["Charges from +1 to −1 were calculated, in a supercell of 54 atoms whose images lie 10.6 Å apart. There, at one mean-value k-point, away from Γ, VASP relaxed eight defect structures with PBEsol, and then, with r²SCAN, the best at each charge that the defect held. A relaxation stops, often at its first step in the second functional, once it is predicted to gain under 4 meV more in the first or 8 meV in the second, and that gain is counted. One that runs out of steps may have up to 50 meV left. The size correction (after Kumagai and Oba) uses a static permittivity of 24 to 27 by axis, from our DFT code's perturbation theory with r²SCAN. That functional gives this crystal next to no gap, so the permittivity is a rough one, from a coarse k-mesh that avoids the points of high symmetry.", "The remaining notes are on the crystal's structure and ground state.", "Ho is calculated as trivalent, with its 4f electrons held in the core, so their moment and levels are left out. Its PAW file is pslibrary's, regenerated with an added f projector that was set by agreement with VASP.", "The ground state's values with spin–orbit coupling are our DFT code's without it, plus the changes that VASP finds in r²SCAN, since our DFT code can't add it with our PAW files that hold 4f electrons in the core."], "caution": "Some of these results are doubtful; see the notes after them.", "structure": {"cell": {"a": 4.519, "c": 7.15}, "sites": [["Li", "1a", 0, 0, 0], ["Li", "2d", "1/3", "2/3", 0.1478], ["Ho", "1b", 0, 0, 0.5], ["Sb", "2d", "1/3", "2/3", 0.7469]], "relaxed_in": "r²SCAN", "starting_structure": "a calculated one from the Materials Project"}, "values": {"host_band_gap_eV": 0.14, "stable_charges": [0, -1], "transition_levels": [{"charges": "0/-1", "above_valence_band_eV": 0.01, "below_conduction_band_eV": 0.13, "kind": "shallow acceptor"}], "formation_energy_with_fermi_level_at_valence_band_top_eV": {"0": 0.46, "-1": 0.46}, "formation_energy_with_fermi_level_in_mid_gap_eV": 0.4, "growth_for_these_energies": {"favours_the_defect": "most", "chemical_potentials_from_elements_at_0_K_eV": {"Mg": -1.08, "Ho": -2.75}, "in_equilibrium_with": ["solid Li₂Sb from the Materials Project", "solid LiMgSb from the Materials Project"]}}, "ground_state": {"method": "r²SCAN", "program": "our DFT code", "energy_above_hull_meV_per_atom": 0, "magnetic_order_without_4f_moments": "none"}, "notes_on_the_results": {"notes": ["Aligned by the mean electrostatic potential, HSE06's valence-band top lies 0.13 eV below r²SCAN's, and its conduction-band bottom 0.01 eV below r²SCAN's, whose gap is 0.02 eV with the supercell's settings. Since its bands meet or nearly do, r²SCAN's edges needn't be the same states as HSE06's, so whatever rests on them is rough. Spin–orbit coupling is left out, and may narrow that gap by up to a few tenths of an eV. The 4f electrons of Ho are held in the core, so any band edge, level or trapping that they would bring is left out. Unless it is said below, a deep level stays put while those edges move, so its depth changes by that edge's shift.", "The level (0/−1) is shallow: no deeper state of its hole was found by a search that began in PBEsol, and a hydrogen-like model with a calculated band mass of 0.23 free-electron masses binds it by under 0.01 eV.", "At a charge of −1, it has 6 Sb at 3.15 Å and 8 Li at 3.47 to 3.61 Å, where Ho had 6 Sb at 3.15 Å and 8 Li at 3.57 to 3.63 Å.", "With so narrow a gap in r²SCAN the bands are far from parabolic, so the band mass is rough, and so is a shallow level's depth. Only the nearest neighbours are listed, so longer bonds may be left out.", "The remaining notes are on the crystal's structure and ground state.", "The ground state's bands, in r²SCAN, touch or overlap only slightly, and that functional can close a real gap."]}, "run_times": {"this_property": ["Our DFT code, r²SCAN single point, 2 runs (6 atoms): 8 s (100 k-points) and 14 s (384 k-points) on 4 vCPUs (Intel Xeon).", "Our DFT code, HSE06 single point with band energies (6 atoms, 144 k-points, bands at 3 k-points): 39 s on 16 vCPUs (Intel Xeon).", "Our DFT code, r²SCAN single point with band energies (6 atoms, 196 k-points, bands at 4 k-points): 10 s on 4 vCPUs (Intel Xeon).", "Our DFT code, r²SCAN DFPT permittivity and Born charges with their ground state (6 atoms, 75 k-points): 3.1 min on 4 vCPUs (Intel Xeon).", "Our DFT code, r²SCAN DFPT Γ-point phonons with their ground state (6 atoms, 75 k-points): 7.6 min on 4 vCPUs (Intel Xeon).", "pydefect, finite-size charge corrections, 7 runs: 2 s each on 4 vCPUs (Intel Xeon), summing to 14 s.", "Its runs, timed or not, include those on the perfect crystal, and any on an element, but not those behind its hull of competing phases."]}}